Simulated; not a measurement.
{"material": "amorphous Nd₀.₉Al₀.₁O₁.₅ on GaN", "family": "amorphous insulators on GaN and silicon carbide", "design": {"channel": "GaN", "host": "Nd", "guest": "Al", "share": 0.1, "nitrogen": 0}, "what": "one cell of amorphous Nd₀.₉Al₀.₁O₁.₅", "formula": "Al4Nd34O57", "method": "Quenched from the melt with the learned potential PET-MAD, which also gave the vibrations, and relaxed with its cell in r²SCAN (our DFT code). The gap with vibrations is from one snapshot, so its difference from the gap at rest is noisy. A gap is at Γ. It passes over one filled level for every 20 anions, and up to as many empty ones that are spread over fewer than ten atoms. The optical permittivity is from r²SCAN in VASP.", "check_against_measurements": {"summary": "Barriers for holes were compared with 18 photoemission values from three groups, mostly of simple oxides on GaN. A change of insulator within one group's values was 0.63 eV off, against 1.03 eV for predicting no change, but among the metal oxides alone it was hardly better than predicting no change. Barriers for electrons failed the same check (1.6 eV off, no better than no change), and oxynitrides, the interface's own dipole and the other properties are unchecked.", "properties": {"barrier for holes": {"bar": "missed, with an error in a change of 0.63 eV, where 0.5 was allowed and predicting no change gives 1.03", "least_change_taken_as_resolved": "0.65 eV"}}, "failed": {"barrier for electrons": "an error in a change of 1.63 eV, against a bar of 0.50 and 1.60 for predicting no change"}}, "known_limit": "Against 12 measured cases on GaN and SiC, ten of this method's conduction edges were within about 0.8 eV, as often high as low. MgO's was about 3 eV too low, and that of an oxide of Al and Ti 1.5 eV too high. So a change in the barrier for electrons between insulators was no better than predicting none. Where our DFT code holds a lanthanide's 4f shell in the core, it uses pslibrary's PAW files with an added f projector. That projector was set by agreement with VASP, so a repeat in VASP isn't wholly independent.", "caveats": ["The learned potential treated Nd as La. DFT has Nd with its 4f shell in the core, so the edges leave out any 4f levels.", "By our own rule, a cell is partly crystallised if its cations' strongest Bragg peak is over half a perfect crystal's. Glassy ones have 0.15 to 0.4 of it, and some lie between.", "The hybrid's gaps of these glasses can miss those of real films by about 2 eV either way. Silica's is 9.9 eV against a measured 8.9 (Afanas'ev and Stesmans, 2000), and MgO's barriers on GaN are 2.3 eV for holes and 0.1 for electrons, against a measured 1.2 and 2.8 (Supardan and colleagues, 2019)."], "quench_ps": 13.8, "partly_crystallised": false, "density_g_cm3": 6.526, "optical_permittivity_zz": 4.125, "gap_ev": {"r2scan": 3.943, "hse06": 4.89, "dielectric_dependent_pbe0": 5.556, "dielectric_dependent_pbe0_with_vibrations": 5.558}, "cations": {"Al": {"anions_around": 4.0, "median_bond_angstrom": 1.754}, "Nd": {"anions_around": 6.559, "median_bond_angstrom": 2.424}}, "largest_force_left_ev_angstrom": 0.036, "structure_from_learned_potential": {"lattice_angstrom": [[11.654, 0.0, 0.0], [0.0, 11.654, 0.0], [0.0, 0.0, 11.654]], "sites_fractional": [["O", 0.3001, 0.991, 0.6241], ["Nd", 0.8952, 0.4103, 0.1079], ["Nd", 0.1178, 0.2861, 0.8932], ["O", 0.4486, 0.5697, 0.5814], ["Nd", 0.2596, 0.8019, 0.2151], ["Nd", 0.6197, 0.6116, 0.6932], ["O", 0.7393, 0.452, 0.259], ["O", 0.5471, 0.693, 0.3728], ["O", 0.4737, 0.7897, 0.7437], ["O", 0.1066, 0.4961, 0.6393], ["Nd", 0.8451, 0.7017, 0.9586], ["O", 0.5733, 0.3523, 0.9994], ["Nd", 0.2935, 0.5034, 0.6961], ["O", 0.2738, 0.6224, 0.1094], ["Nd", 0.157, 0.2108, 0.2251], ["Nd", 0.0831, 0.9762, 0.9972], ["Nd", 0.7056, 0.8324, 0.4369], ["O", 0.6537, 0.1871, 0.3772], ["Nd", 0.6509, 0.6248, 0.2021], ["O", 0.965, 0.0057, 0.8214], ["Nd", 0.082, 0.3396, 0.5061], ["Al", 0.6499, 0.4685, 0.9325], ["O", 0.6782, 0.9621, 0.2873], ["O", 0.2194, 0.0974, 0.8808], ["O", 0.5159, 0.1156, 0.1501], ["O", 0.2121, 0.0246, 0.1489], ["O", 0.2829, 0.3009, 0.5773], ["O", 0.2154, 0.3529, 0.087], ["Nd", 0.3458, 0.1669, 0.723], ["O", 0.5429, 0.937, 0.5137], ["Nd", 0.3768, 0.448, 0.0132], ["O", 0.2493, 0.7175, 0.6351], ["O", 0.2651, 0.6454, 0.3677], ["O", 0.0554, 0.1436, 0.4294], ["O", 0.8045, 0.6863, 0.3323], ["O", 0.916, 0.6481, 0.575], ["O", 0.7168, 0.3969, 0.8161], ["O", 0.4945, 0.4837, 0.1919], ["Nd", 0.9375, 0.8034, 0.2303], ["Nd", 0.1023, 0.6807, 0.5058], ["Nd", 0.6336, 0.2145, 0.8598], ["Al", 0.8759, 0.1328, 0.0834], ["O", 0.0765, 0.8034, 0.0941], ["O", 0.3137, 0.1456, 0.3782], ["O", 0.7561, 0.0822, 0.7393], ["Nd", 0.6015, 0.3024, 0.2109], ["O", 0.5434, 0.5678, 0.8924], ["Nd", 0.3731, 0.0356, 0.021], ["Nd", 0.648, 0.2956, 0.5443], ["O", 0.8384, 0.9785, 0.4963], ["O", 0.8543, 0.2651, 0.5152], ["O", 0.7789, 0.0966, 0.9724], ["O", 0.8025, 0.6307, 0.7876], ["O", 0.3458, 0.8965, 0.3691], ["O", 0.4765, 0.864, 0.082], ["Nd", 0.5864, 0.9503, 0.7076], ["Nd", 0.8373, 0.1203, 0.3531], ["O", 0.7938, 0.2271, 0.1648], ["O", 0.0233, 0.2722, 0.7106], ["O", 0.0083, 0.1888, 0.0399], ["Al", 0.3389, 0.2805, 0.4378], ["O", 0.3097, 0.3421, 0.8369], ["O", 0.5386, 0.2048, 0.6818], ["O", 0.9995, 0.464, 0.9112], ["Nd", 0.1493, 0.5089, 0.2419], ["Nd", 0.1803, 0.9898, 0.4534], ["Nd", 0.6593, 0.9524, 0.0954], ["O", 0.2466, 0.3698, 0.3562], ["Nd", 0.8889, 0.8042, 0.6867], ["O", 0.0409, 0.5174, 0.4092], ["O", 0.0603, 0.8968, 0.603], ["O", 0.9069, 0.0047, 0.1575], ["Nd", 0.1217, 0.6404, 0.9693], ["O", 0.7166, 0.482, 0.5727], ["Nd", 0.9104, 0.4725, 0.7283], ["O", 0.4791, 0.3312, 0.4171], ["Nd", 0.8425, 0.5152, 0.4219], ["O", 0.692, 0.789, 0.6323], ["O", 0.9844, 0.5902, 0.1361], ["O", 0.2925, 0.5885, 0.8769], ["O", 0.0147, 0.3446, 0.253], ["Nd", 0.4922, 0.0446, 0.3488], ["Nd", 0.4088, 0.7788, 0.5246], ["Nd", 0.425, 0.7377, 0.9275], ["Nd", 0.938, 0.1058, 0.6319], ["O", 0.0232, 0.7601, 0.8415], ["Al", 0.8206, 0.0103, 0.8561], ["O", 0.2622, 0.8563, 0.9432], ["O", 0.4954, 0.0608, 0.8655], ["O", 0.0977, 0.8274, 0.3462], ["O", 0.7447, 0.5359, 0.0276], ["Nd", 0.4268, 0.5279, 0.3799], ["O", 0.7532, 0.7782, 0.1139], ["Nd", 0.1964, 0.8728, 0.7473], ["O", 0.7565, 0.8764, 0.8743]]}, "structure_after_r2scan": {"lattice_angstrom": [[11.477, -0.169, 0.004], [-0.169, 11.255, 0.118], [0.004, 0.118, 11.674]], "sites_fractional": [["O", 0.229, 0.0331, 0.6342], ["Nd", 0.8991, 0.4205, 0.1141], ["Nd", 0.125, 0.2927, 0.9018], ["O", 0.4466, 0.5749, 0.5944], ["Nd", 0.3026, 0.7936, 0.2345], ["Nd", 0.6295, 0.576, 0.6827], ["O", 0.75, 0.4593, 0.2507], ["O", 0.5465, 0.6924, 0.3738], ["O", 0.4259, 0.8497, 0.7464], ["O", 0.1103, 0.5055, 0.6289], ["Nd", 0.8315, 0.7141, 0.9479], ["O", 0.5665, 0.3524, 0.9976], ["Nd", 0.291, 0.5122, 0.7006], ["O", 0.2776, 0.6273, 0.1086], ["Nd", 0.1602, 0.2041, 0.2238], ["Nd", 0.0937, 0.983, 0.9945], ["Nd", 0.7058, 0.8505, 0.4363], ["O", 0.6732, 0.193, 0.3703], ["Nd", 0.6525, 0.6334, 0.2086], ["O", 0.9833, 0.9848, 0.8078], ["Nd", 0.0823, 0.3458, 0.5048], ["Al", 0.6454, 0.4747, 0.9296], ["O", 0.6362, 0.9475, 0.2859], ["O", 0.2372, 0.1101, 0.895], ["O", 0.5033, 0.1281, 0.1604], ["O", 0.2174, 0.0104, 0.152], ["O", 0.2867, 0.3103, 0.579], ["O", 0.2218, 0.353, 0.0943], ["Nd", 0.3384, 0.1779, 0.7249], ["O", 0.5512, 0.9685, 0.5276], ["Nd", 0.3798, 0.459, 0.0132], ["O", 0.2537, 0.7222, 0.6189], ["O", 0.2813, 0.6265, 0.368], ["O", 0.0534, 0.1402, 0.4484], ["O", 0.8055, 0.7019, 0.3339], ["O", 0.9045, 0.6268, 0.5707], ["O", 0.699, 0.4038, 0.8043], ["O", 0.4955, 0.4845, 0.2018], ["Nd", 0.9436, 0.7993, 0.2203], ["Nd", 0.1025, 0.6756, 0.4974], ["Nd", 0.6519, 0.2102, 0.8727], ["Al", 0.884, 0.1283, 0.0907], ["O", 0.9938, 0.8103, 0.0306], ["O", 0.2963, 0.1346, 0.3758], ["O", 0.779, 0.104, 0.7454], ["Nd", 0.6061, 0.3083, 0.2069], ["O", 0.5407, 0.5817, 0.8919], ["Nd", 0.3782, 0.0459, 0.0299], ["Nd", 0.6577, 0.265, 0.5485], ["O", 0.8351, 0.9974, 0.5052], ["O", 0.8678, 0.2993, 0.5139], ["O", 0.8025, 0.0635, 0.9795], ["O", 0.7961, 0.6265, 0.7802], ["O", 0.3547, 0.8953, 0.3932], ["O", 0.4531, 0.8598, 0.0905], ["Nd", 0.5981, 0.9585, 0.7181], ["Nd", 0.8657, 0.1512, 0.3543], ["O", 0.7853, 0.2334, 0.1333], ["O", 0.0349, 0.2786, 0.7203], ["O", 0.0205, 0.179, 0.0391], ["Al", 0.3297, 0.2688, 0.4403], ["O", 0.3123, 0.352, 0.8379], ["O", 0.5415, 0.1783, 0.7059], ["O", 0.0103, 0.4635, 0.9295], ["Nd", 0.1657, 0.5094, 0.2437], ["Nd", 0.1744, 0.9785, 0.4493], ["Nd", 0.6432, 0.9607, 0.0975], ["O", 0.2411, 0.3599, 0.3567], ["Nd", 0.8792, 0.7913, 0.6726], ["O", 0.0356, 0.5118, 0.3968], ["O", 0.0499, 0.8646, 0.5819], ["O", 0.9147, 0.0194, 0.1967], ["Nd", 0.1178, 0.6526, 0.9743], ["O", 0.6613, 0.463, 0.5249], ["Nd", 0.9429, 0.4958, 0.7422], ["O", 0.4789, 0.2952, 0.4207], ["Nd", 0.8352, 0.5084, 0.4231], ["O", 0.6566, 0.7727, 0.6202], ["O", 0.0039, 0.5972, 0.1474], ["O", 0.2887, 0.5979, 0.8773], ["O", 0.9972, 0.3079, 0.2597], ["Nd", 0.4918, 0.0622, 0.3606], ["Nd", 0.4326, 0.7815, 0.5414], ["Nd", 0.4156, 0.7535, 0.9194], ["Nd", 0.9633, 0.104, 0.635], ["O", 0.0199, 0.7051, 0.8008], ["Al", 0.838, 0.0051, 0.848], ["O", 0.2333, 0.8452, 0.9377], ["O", 0.5454, 0.0339, 0.9146], ["O", 0.1117, 0.8115, 0.3253], ["O", 0.7478, 0.5357, 0.0241], ["Nd", 0.448, 0.5142, 0.4013], ["O", 0.738, 0.7871, 0.1023], ["Nd", 0.1866, 0.8609, 0.7363], ["O", 0.76, 0.8715, 0.8323]]}, "run_times": ["r²SCAN and HSE06 on the channel's crystal in our DFT code (4 atoms): 11 s on 16 vCPUs (Intel Xeon).", "melt, quench and vibrations of the glass with PET-MAD, 6 runs (95 atoms): 1,573 to 1,672 s each on 4 vCPUs (AMD EPYC).", "r²SCAN relaxation of the glass in our DFT code, 6 runs (95 atoms): 201 to 1,237 s each on 16 vCPUs (Intel Xeon).", "levels of the glass in our DFT code, once with HSE06 and twice with dielectric-dependent PBE0, 6 runs (95 atoms): 348 to 657 s each on 16 vCPUs (Intel Xeon).", "melt and quench of the insulator on the channel with PET-MAD, 10 runs (277 atoms): 1,190 to 2,598 s each on 16 vCPUs (AMD EPYC).", "r²SCAN relaxation of the stack in our DFT code, 10 runs (367 atoms): 561 to 1,844 s each on 16 vCPUs (Intel Xeon)."]}